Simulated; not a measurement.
{"material": "amorphous Hf₀.₈P₀.₂O₁.₈N₀.₂ on monolayer MoS₂", "family": "amorphous insulators on monolayer channels", "design": {"channel": "MoS2", "host": "Hf", "guest": "P", "share": 0.2, "nitrogen": 0.1}, "what": "one periodic stack of amorphous Hf₀.₈P₀.₂O₁.₈N₀.₂ and monolayer MoS₂, with two interfaces", "formula": "Hf30Mo12H8N8O72P8S24", "method": "A stack is periodic, with one perfect trigonal prismatic sheet of 12 formula units between the two faces of a film of the insulator. The film was melted and quenched alone by the learned potential PET-MAD, with every mass set to 25 u, and four hydrogens on each face, which extra anions balance (two H₂O in an oxide). Restraints kept it within 21 Å, the anions apart, and each hydrogen on an anion near its face. That potential, with D3's dispersion, laid the sheet on the film and set the stack's height. Then r²SCAN+rVV10 relaxed its atoms for up to about eight steps at Γ, and r²SCAN at one other k-point lined up the sheet and the film's middle by the potentials at their atoms. The insulator's edges are medians over 6 cells of the glass alone, which PET-MAD quenched and r²SCAN relaxed. They are from PBE0 with 1/ε∞ of exact exchange, in one snapshot of PET-MAD's zero-point and 300 K vibrations. The sheet is cut from the 2H crystal, as r²SCAN+rVV10 relaxes that. Its edges are the free sheet's in HSE06, each moved as spin–orbit coupling moves r²SCAN's. The code is our DFT code, but for the crystal, the spin–orbit shifts and the glass's ε∞, which are VASP's.", "check_against_measurements": {"summary": "This method failed its check, against 20 barriers for holes by photoemission on MoS₂ and WS₂ of one or more layers. A change of insulator was 1.31 eV off (root mean square), where 0.5 was allowed and predicting no change gives 1.28. The values were 1.0 eV off, and the worst, one each of TiO₂ and ZnO, 2.5 eV. Three changes of channel on silica were 0.95 eV off, against 0.57. Six conduction edges by internal photoemission were from 0.4 eV too low to 1.4 eV too high. These figures are from before hydrogen was tethered to the anions in the melt. The channel's gap, which the barrier for electrons subtracts, is unchecked, as are the density, the permittivity and the bonds.", "properties": {}}, "caveats": ["The barriers rest on the dipoles of the film's faces, which the potential and the assumed amount of hydrogen set, and the standard errors leave that out. The potential feels no long-range field, and nothing keeps a film unpolarised. So a stack's barriers are for the film's middle, between faces whose own can differ by 2 eV. An insulator that is grown on a sheet may meet it quite differently, and its screening of the sheet's gap isn't included.", "A stack has a gap if r²SCAN gives it over 0.3 eV at its one k-point. The others are averaged in, and the mean is unsound if they are the majority.", "By our own rule, a cell is partly crystallised if its cations' strongest Bragg peak is over half a perfect crystal's. Glassy ones have 0.15 to 0.4 of it, and some lie between.", "The hybrid's gaps of these glasses can miss those of real films by about 2 eV either way. Silica's is 9.9 eV against a measured 8.9 (Afanas'ev and Stesmans, 2000).", "The quick quench leaves defects in some films, such as molecules of water, or silicon with under four anions."], "against_photoemission": "This very pair wasn't compared. In the check's HfO₂ on multilayer MoS₂, the barrier for holes is 0.19 eV above the median of 2 series of measurements (whose values span 0.2 eV). Nitrogen moves the valence edge, and this design may miss by another amount.", "this_stack": {"electron_barrier_ev": 3.2, "hole_barrier_ev": 0.665, "r2scan_gap_at_one_k_point_ev": 1.522}, "mean_of_all_stacks": {"electron_barrier_ev": 2.247, "hole_barrier_ev": 1.617, "percent_with_a_gap": 81.25}, "partly_crystallised": false, "strongest_bragg_peak_of_the_cations": 0.24, "closest_pair_across_without_hydrogen": {"atoms": "S–O", "angstrom": 3.11}, "hydrogens_on_no_anion": 0, "oxygens_with_two_or_more_hydrogens": 2, "quench_ps": 13.8, "structure_from_learned_potential": {"lattice_angstrom": [[11.0, 0.0, 0.0], [-5.5, 9.526, 0.0], [0.0, 0.0, 27.282]], "sites_fractional": [["Mo", 0.1723, 0.6685, 0.0512], ["S", 0.8397, 0.3356, 0.9943], ["S", 0.8395, 0.3348, 0.1084], ["Mo", 0.339, 0.0023, 0.0512], ["S", 0.0062, 0.6681, 0.9942], ["S", 0.0071, 0.6696, 0.1082], ["Mo", 0.1725, 0.1682, 0.0513], ["S", 0.8398, 0.8349, 0.9941], ["S", 0.8418, 0.8366, 0.107], ["Mo", 0.3383, 0.5009, 0.051], ["S", 0.0069, 0.1693, 0.9941], ["S", 0.0057, 0.1686, 0.108], ["Mo", 0.5054, 0.8352, 0.0508], ["S", 0.172, 0.5016, 0.9943], ["S", 0.1721, 0.502, 0.1081], ["Mo", 0.5045, 0.3339, 0.0518], ["S", 0.1734, 0.0028, 0.9941], ["S", 0.1728, 0.0022, 0.1081], ["Mo", 0.6729, 0.6685, 0.0513], ["S", 0.3392, 0.3345, 0.9945], ["S", 0.3384, 0.3351, 0.1085], ["Mo", 0.84, 0.0026, 0.0507], ["S", 0.5059, 0.6681, 0.9942], ["S", 0.5053, 0.6687, 0.1075], ["Mo", 0.6724, 0.169, 0.0511], ["S", 0.3387, 0.8356, 0.9943], ["S", 0.3392, 0.8356, 0.108], ["Mo", 0.8405, 0.5019, 0.0516], ["S", 0.5054, 0.1689, 0.9944], ["S", 0.5057, 0.1682, 0.1084], ["Mo", 0.0078, 0.8356, 0.0508], ["S", 0.6717, 0.5001, 0.9958], ["S", 0.6727, 0.5021, 0.1084], ["Mo", 0.0058, 0.335, 0.0512], ["S", 0.6724, 0.0021, 0.994], ["S", 0.6726, 0.0021, 0.1077], ["O", 0.9935, 0.1769, 0.315], ["O", 0.4686, 0.5004, 0.3856], ["O", 0.4117, 0.645, 0.6703], ["O", 0.0727, 0.6676, 0.3481], ["N", 0.3381, 0.7226, 0.37], ["Hf", 0.4815, 0.5229, 0.6343], ["Hf", 0.8302, 0.673, 0.7224], ["O", 0.1622, 0.6231, 0.8282], ["Hf", 0.3299, 0.8751, 0.5465], ["Hf", 0.7216, 0.3706, 0.6639], ["P", 0.827, 0.76, 0.4421], ["O", 0.2388, 0.0417, 0.4673], ["P", 0.1936, 0.7203, 0.386], ["O", 0.7047, 0.1551, 0.8812], ["P", 0.0473, 0.2142, 0.4394], ["O", 0.9501, 0.1223, 0.5879], ["O", 0.7296, 0.145, 0.3272], ["Hf", 0.8796, 0.4843, 0.3342], ["O", 0.179, 0.7386, 0.5079], ["O", 0.1266, 0.1598, 0.4069], ["O", 0.4795, 0.8848, 0.5035], ["O", 0.4449, 0.9816, 0.3447], ["O", 0.0293, 0.4021, 0.5655], ["O", 0.3837, 0.2919, 0.6164], ["P", 0.2695, 0.1174, 0.5163], ["O", 0.8641, 0.6714, 0.4066], ["Hf", 0.1607, 0.1917, 0.6163], ["O", 0.5236, 0.8317, 0.3033], ["N", 0.1381, 0.376, 0.4492], ["Hf", 0.1214, 0.54, 0.4964], ["O", 0.844, 0.2655, 0.6559], ["Hf", 0.2247, 0.0486, 0.3932], ["O", 0.8493, 0.6268, 0.301], ["P", 0.1657, 0.491, 0.5954], ["O", 0.6623, 0.5699, 0.7704], ["O", 0.873, 0.5012, 0.712], ["O", 0.65, 0.026, 0.5974], ["O", 0.2187, 0.8586, 0.406], ["O", 0.9949, 0.4069, 0.3049], ["Hf", 0.5738, 0.8654, 0.6445], ["O", 0.9978, 0.1274, 0.4861], ["O", 0.2109, 0.4075, 0.3397], ["O", 0.3186, 0.1576, 0.7501], ["Hf", 0.8085, 0.0341, 0.3538], ["N", 0.6099, 0.9153, 0.3921], ["O", 0.267, 0.5902, 0.5564], ["Hf", 0.7593, 0.5211, 0.825], ["O", 0.4023, 0.6151, 0.472], ["O", 0.1995, 0.6323, 0.7292], ["O", 0.7238, 0.8928, 0.5093], ["O", 0.9314, 0.6583, 0.7846], ["N", 0.2299, 0.407, 0.6218], ["Hf", 0.4838, 0.3995, 0.3321], ["O", 0.6833, 0.667, 0.4653], ["O", 0.9383, 0.8396, 0.4805], ["O", 0.5783, 0.7258, 0.5961], ["O", 0.787, 0.8606, 0.3096], ["O", 0.4912, 0.0343, 0.7991], ["O", 0.8617, 0.4079, 0.8185], ["N", 0.1448, 0.0666, 0.553], ["O", 0.1344, 0.5629, 0.6387], ["Hf", 0.6119, 0.737, 0.2684], ["O", 0.7514, 0.9626, 0.6821], ["Hf", 0.3107, 0.5279, 0.4093], ["O", 0.8367, 0.871, 0.4027], ["N", 0.5755, 0.2379, 0.7088], ["O", 0.3504, 0.2764, 0.5102], ["O", 0.1416, 0.3457, 0.2515], ["Hf", 0.6831, 0.1956, 0.8134], ["Hf", 0.9335, 0.9731, 0.5353], ["N", 0.0924, 0.188, 0.6905], ["Hf", 0.9094, 0.7916, 0.3426], ["O", 0.9281, 0.4867, 0.4935], ["O", 0.5928, 0.3308, 0.8079], ["O", 0.0887, 0.9806, 0.6448], ["Hf", 0.4266, 0.0476, 0.7351], ["O", 0.2226, 0.9088, 0.7082], ["O", 0.7983, 0.3717, 0.3937], ["Hf", 0.6466, 0.9971, 0.4663], ["O", 0.3828, 0.8295, 0.6096], ["Hf", 0.8842, 0.1537, 0.706], ["O", 0.8993, 0.162, 0.4128], ["Hf", 0.5603, 0.6837, 0.5199], ["Hf", 0.0084, 0.5201, 0.7646], ["Hf", 0.5979, 0.184, 0.3628], ["O", 0.0945, 0.9519, 0.3392], ["P", 0.0269, 0.8318, 0.6201], ["Hf", 0.524, 0.3252, 0.5555], ["Hf", 0.1217, 0.0302, 0.7187], ["O", 0.0368, 0.3663, 0.7387], ["O", 0.9551, 0.7215, 0.6598], ["O", 0.3997, 0.1972, 0.3606], ["P", 0.4818, 0.8649, 0.3545], ["O", 0.3983, 0.6263, 0.2212], ["O", 0.6878, 0.8057, 0.2053], ["O", 0.6485, 0.3701, 0.3253], ["O", 0.1558, 0.8215, 0.6047], ["O", 0.1451, 0.5973, 0.4222], ["O", 0.5416, 0.5141, 0.5597], ["O", 0.5977, 0.1405, 0.4335], ["O", 0.6871, 0.3137, 0.5913], ["O", 0.7855, 0.1441, 0.7669], ["O", 0.625, 0.375, 0.493], ["O", 0.9197, 0.8159, 0.5821], ["O", 0.4543, 0.9037, 0.697], ["O", 0.7639, 0.1801, 0.5078], ["Hf", 0.2578, 0.7693, 0.6702], ["P", 0.0835, 0.3329, 0.3058], ["Hf", 0.2173, 0.4555, 0.6977], ["O", 0.3712, 0.4224, 0.7156], ["O", 0.3868, 0.0886, 0.5413], ["Hf", 0.5103, 0.3701, 0.7404], ["O", 0.7682, 0.5993, 0.8884], ["O", 0.5276, 0.5339, 0.2786], ["N", 0.641, 0.5114, 0.674], ["O", 0.936, 0.8799, 0.738], ["Hf", 0.8116, 0.2013, 0.5828], ["Hf", 0.7595, 0.335, 0.4665], ["H", 0.7593, 0.8379, 0.1805], ["H", 0.4056, 0.677, 0.1911], ["H", 0.1897, 0.4423, 0.2405], ["H", 0.4044, 0.5457, 0.2103], ["H", 0.7345, 0.5805, 0.9216], ["H", 0.6431, 0.0731, 0.8997], ["H", 0.245, 0.7101, 0.8192], ["H", 0.1314, 0.635, 0.86]]}, "structure_after_r2scan": {"lattice_angstrom": [[11.0, 0.0, 0.0], [-5.5, 9.526, 0.0], [0.0, 0.0, 27.282]], "sites_fractional": [["Mo", 0.1622, 0.6215, 0.0494], ["S", 0.8295, 0.289, 0.992], ["S", 0.8288, 0.2882, 0.1067], ["Mo", 0.3293, 0.9555, 0.0496], ["S", 0.9955, 0.6213, 0.992], ["S", 0.9959, 0.6218, 0.1067], ["Mo", 0.1618, 0.1215, 0.0496], ["S", 0.8291, 0.7885, 0.9924], ["S", 0.8302, 0.7884, 0.1065], ["Mo", 0.3287, 0.4547, 0.0494], ["S", 0.9954, 0.1218, 0.9923], ["S", 0.9951, 0.1214, 0.1068], ["Mo", 0.496, 0.7884, 0.0494], ["S", 0.162, 0.4548, 0.9922], ["S", 0.1622, 0.4551, 0.1067], ["Mo", 0.4949, 0.2878, 0.0499], ["S", 0.1627, 0.9554, 0.9922], ["S", 0.1621, 0.9549, 0.1067], ["Mo", 0.6626, 0.6216, 0.0498], ["S", 0.3287, 0.288, 0.9924], ["S", 0.3281, 0.2881, 0.1069], ["Mo", 0.8289, 0.9551, 0.0494], ["S", 0.4962, 0.6215, 0.9922], ["S", 0.4952, 0.621, 0.1066], ["Mo", 0.6625, 0.1225, 0.0491], ["S", 0.3291, 0.7885, 0.9923], ["S", 0.3293, 0.7884, 0.1066], ["Mo", 0.8293, 0.4549, 0.0496], ["S", 0.4953, 0.1221, 0.9921], ["S", 0.4959, 0.1217, 0.1068], ["Mo", 0.996, 0.7883, 0.0492], ["S", 0.6612, 0.4533, 0.993], ["S", 0.6625, 0.4548, 0.107], ["Mo", 0.9953, 0.2883, 0.0495], ["S", 0.6623, 0.9552, 0.9921], ["S", 0.6621, 0.9562, 0.1062], ["O", 0.0023, 0.2069, 0.3137], ["O", 0.4727, 0.5187, 0.3888], ["O", 0.4091, 0.6536, 0.6687], ["O", 0.0987, 0.6993, 0.3461], ["N", 0.3517, 0.7471, 0.3771], ["Hf", 0.4812, 0.5277, 0.6359], ["Hf", 0.8336, 0.6816, 0.7248], ["O", 0.1693, 0.642, 0.828], ["Hf", 0.3217, 0.8835, 0.5469], ["Hf", 0.7301, 0.3803, 0.6655], ["P", 0.8427, 0.7662, 0.439], ["O", 0.2559, 0.0746, 0.4664], ["P", 0.2047, 0.7442, 0.3884], ["O", 0.6936, 0.148, 0.8802], ["P", 0.0591, 0.2352, 0.4394], ["O", 0.9527, 0.1272, 0.5851], ["O", 0.7302, 0.1627, 0.3266], ["Hf", 0.8928, 0.5272, 0.346], ["O", 0.1701, 0.7516, 0.5073], ["O", 0.1438, 0.189, 0.4058], ["O", 0.471, 0.9043, 0.5018], ["O", 0.4536, 0.0031, 0.3487], ["O", 0.024, 0.4075, 0.5655], ["O", 0.384, 0.2929, 0.6199], ["P", 0.2745, 0.1334, 0.5179], ["O", 0.8844, 0.6834, 0.4006], ["Hf", 0.1631, 0.1978, 0.615], ["O", 0.5212, 0.8488, 0.3046], ["N", 0.143, 0.3967, 0.4523], ["Hf", 0.1079, 0.5525, 0.4973], ["O", 0.848, 0.2692, 0.6569], ["Hf", 0.2359, 0.0707, 0.393], ["O", 0.8659, 0.6539, 0.3005], ["P", 0.1635, 0.4964, 0.5942], ["O", 0.6636, 0.5774, 0.7714], ["O", 0.8811, 0.5131, 0.7128], ["O", 0.6511, 0.0295, 0.5957], ["O", 0.2239, 0.8801, 0.409], ["O", 0.9912, 0.43, 0.3163], ["Hf", 0.5729, 0.8703, 0.6429], ["O", 0.0086, 0.1396, 0.4842], ["O", 0.2163, 0.4353, 0.3436], ["O", 0.3235, 0.1678, 0.7468], ["Hf", 0.8178, 0.0632, 0.3527], ["N", 0.6246, 0.9324, 0.3921], ["O", 0.2574, 0.6019, 0.5553], ["Hf", 0.7563, 0.5241, 0.8256], ["O", 0.4256, 0.6336, 0.4748], ["O", 0.1995, 0.6344, 0.7291], ["O", 0.7256, 0.8939, 0.5074], ["O", 0.9321, 0.6632, 0.7869], ["N", 0.2321, 0.4134, 0.6182], ["Hf", 0.4903, 0.4229, 0.3347], ["O", 0.7051, 0.6658, 0.4643], ["O", 0.9556, 0.8536, 0.4758], ["O", 0.5783, 0.7299, 0.5951], ["O", 0.7945, 0.89, 0.3061], ["O", 0.4886, 0.0408, 0.7979], ["O", 0.859, 0.4107, 0.819], ["N", 0.1458, 0.0631, 0.5531], ["O", 0.1334, 0.5639, 0.6395], ["Hf", 0.6131, 0.7598, 0.2698], ["O", 0.7511, 0.9671, 0.6809], ["Hf", 0.3191, 0.5505, 0.4135], ["O", 0.8383, 0.8712, 0.4004], ["N", 0.586, 0.2469, 0.7112], ["O", 0.3455, 0.2924, 0.5186], ["O", 0.1453, 0.396, 0.2553], ["Hf", 0.6812, 0.1997, 0.8121], ["Hf", 0.9397, 0.9821, 0.5325], ["N", 0.0962, 0.1983, 0.689], ["Hf", 0.919, 0.822, 0.3379], ["O", 0.9153, 0.4981, 0.4965], ["O", 0.5915, 0.3368, 0.8083], ["O", 0.0811, 0.9832, 0.6438], ["Hf", 0.4288, 0.0551, 0.7334], ["O", 0.2226, 0.9138, 0.7066], ["O", 0.7969, 0.3819, 0.3984], ["Hf", 0.6429, 0.0009, 0.4679], ["O", 0.3822, 0.8397, 0.6089], ["Hf", 0.8845, 0.1557, 0.7067], ["O", 0.913, 0.1831, 0.4116], ["Hf", 0.5809, 0.6824, 0.5207], ["Hf", 0.0109, 0.5243, 0.7659], ["Hf", 0.608, 0.2108, 0.3646], ["O", 0.1059, 0.9784, 0.3381], ["P", 0.0185, 0.8339, 0.6193], ["Hf", 0.5266, 0.3253, 0.5605], ["Hf", 0.1255, 0.0373, 0.717], ["O", 0.0354, 0.369, 0.7397], ["O", 0.9384, 0.7253, 0.6585], ["O", 0.4089, 0.2189, 0.3595], ["P", 0.4917, 0.8871, 0.3575], ["O", 0.3993, 0.6572, 0.2232], ["O", 0.6811, 0.8184, 0.2031], ["O", 0.6612, 0.4079, 0.3322], ["O", 0.1461, 0.8187, 0.606], ["O", 0.1441, 0.6151, 0.4232], ["O", 0.5564, 0.518, 0.5638], ["O", 0.601, 0.148, 0.4332], ["O", 0.6932, 0.3187, 0.5929], ["O", 0.7852, 0.1458, 0.7678], ["O", 0.6083, 0.3639, 0.4947], ["O", 0.9164, 0.8206, 0.5792], ["O", 0.4564, 0.9106, 0.6963], ["O", 0.7673, 0.1838, 0.5084], ["Hf", 0.2601, 0.773, 0.6701], ["P", 0.0873, 0.3663, 0.3101], ["Hf", 0.2123, 0.4564, 0.6959], ["O", 0.3751, 0.4332, 0.7119], ["O", 0.3905, 0.1009, 0.5424], ["Hf", 0.5125, 0.3783, 0.7392], ["O", 0.7525, 0.5989, 0.8898], ["O", 0.533, 0.5602, 0.2813], ["N", 0.6409, 0.5128, 0.676], ["O", 0.9427, 0.8897, 0.7396], ["Hf", 0.8141, 0.2054, 0.5837], ["Hf", 0.7522, 0.3357, 0.4701], ["H", 0.7726, 0.8922, 0.1933], ["H", 0.3886, 0.7205, 0.2013], ["H", 0.2212, 0.4918, 0.2511], ["H", 0.414, 0.596, 0.2015], ["H", 0.6873, 0.5958, 0.9136], ["H", 0.6278, 0.0572, 0.8931], ["H", 0.26, 0.7084, 0.8143], ["H", 0.1461, 0.6926, 0.8516]]}, "definitions": "The barrier for holes is the channel's valence edge less the insulator's, and that for electrons is the insulator's conduction edge less the channel's. By our own rule, the glass's valence edge passes over one filled level for every 20 anions, which in oxides usually puts it 0.2 to 0.7 eV under the highest, and with nitrogen can put it further. Its conduction edge passes over up to as many empty levels that are spread over fewer than ten atoms.", "run_times": ["r²SCAN and HSE06 on the channel in our DFT code, 2 runs (3 to 12 atoms): 8 to 30 s each on 16 vCPUs (AMD EPYC, Intel Xeon).", "melt, quench and vibrations of the glass with PET-MAD, 6 runs (105 atoms): 2,264 to 3,047 s each on 4 vCPUs (AMD EPYC).", "r²SCAN relaxation of the glass in our DFT code, 6 runs (105 atoms): 192 to 1,246 s each on 16 vCPUs (AMD EPYC, Intel Xeon).", "levels of the glass in our DFT code, once with HSE06 and twice with dielectric-dependent PBE0, 6 runs (105 atoms): 442 to 782 s each on 16 vCPUs (AMD EPYC).", "melt and quench of the film with PET-MAD, 16 runs (126 atoms): 1,918 to 2,614 s each on 4 vCPUs (AMD EPYC).", "relaxation of the sheet on the film with PET-MAD and D3, 16 runs (162 atoms): 394 to 1,033 s each on 4 vCPUs (AMD EPYC, Intel Xeon).", "r²SCAN+rVV10 relaxation of the stack in our DFT code, 16 runs (162 atoms): 95 to 273 s each on 16 vCPUs (AMD EPYC)."]}